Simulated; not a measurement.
{"formula": "ScZnGe", "space_group": "Pnma", "property": "relaxed structure and formation energy", "method": {"name": "r²SCAN", "program": "dft", "known_error": "On alloys and other crystals with few anions or none in our tests, it missed measured formation enthalpies by 0.05 eV per atom and volumes by 1.5% on average. Its competing phases and elements may have used any of our builds. Put on one zero, their energies agreed within 0.13 meV per atom in nine of ten, but about one magnetic run in fifty ended in another state."}, "notes": ["A learned potential took the relaxation's first steps, and DFT finished it. No distortion of lower symmetry was looked for, except any that an order of spins or orbitals brings, so the crystal may be unstable against one.", "The hull is built from a list of measured and predicted phases of these elements, in the same method. Most of those were relaxed by a learned potential and then loosely by DFT, which in a few left the potential's cell as it was.", "In our tests the cohesive energies of 22 transition metals missed by 0.4 eV per atom on average, and a compound carries its elements' errors in proportion.", "The states at the Fermi level are averaged over about 0.1 eV.", "The formation energy is relative to hcp Sc (ferromagnetic in r²SCAN, unlike the real metal; the moments lower that metal by about 40 meV per Sc atom), hcp Zn and diamond Ge.", "This is the lowest state found from eight collinear starts."], "caution": "Some of these results are doubtful; see the notes after them.", "structure": {"cell": {"a": 6.593, "b": 4.001, "c": 7.866}, "sites": [["Sc", "4c", 0.0166, 0.25, 0.1849], ["Zn", "4c", 0.1645, 0.25, 0.5773], ["Ge", "4c", 0.2702, 0.25, 0.8938]], "relaxed_in": "r²SCAN", "before_relaxation": {"source": "a calculated one from the Alexandria database", "space_group": "Pnma", "cell": {"a": 6.607, "b": 4.041, "c": 7.931}, "sites": [["Sc", "4c", 0.0167, 0.25, 0.1862], ["Zn", "4c", 0.1655, 0.25, 0.5774], ["Ge", "4c", 0.269, 0.25, 0.8936]]}}, "values": {"formation_energy_eV_per_atom": -0.605, "energy_above_hull_meV_per_atom": 20, "cohesive_energy_eV_per_atom": 3.73, "band_gap_eV": 0.0, "states_at_fermi_level_per_eV_per_atom": 0.6, "unenhanced_sommerfeld_coefficient_mJ_per_K2_per_mol_of_atoms": 1.42, "density_g_per_cm3": 5.86, "volume_Å3_per_atom": 17.29, "magnetic_order": "none", "dimensions_of_bonding": 3, "is_polar": false, "nearest_neighbours_Å": {"Zn–Ge": 2.5, "Sc–Ge": 2.82}, "neighbours": {"Sc": "5 Ge (2 at 2.82, 1 at 2.84 and 2 at 2.95 Å), 6 Zn at 2.99 to 3.24 Å and 4 Sc (2 at 3.45 and 2 at 3.54 Å)", "Zn": "4 Ge (2 at 2.50, 1 at 2.59 and 1 at 2.61 Å), 6 Sc at 2.99 to 3.24 Å and 2 Zn at 3.19 Å", "Ge": "4 Zn (2 at 2.50, 1 at 2.59 and 1 at 2.61 Å) and 5 Sc (2 at 2.82, 1 at 2.84 and 2 at 2.95 Å)"}, "shortest_distances_of_other_pairs_Å": {"Ge–Ge": 4.0}, "lowest_mixture_of_other_formulas": [{"formula": "Sc3Zn4Ge2", "space_group": "P-62m", "share_of_atoms": 0.75, "formation_energy_eV_per_atom": -0.625, "structure_is_by_analogy": true}, {"formula": "ScGe", "space_group": "Cmcm", "share_of_atoms": 0.167, "formation_energy_eV_per_atom": -0.895, "structure_is_from": "the Materials Project"}, {"formula": "Ge", "share_of_atoms": 0.083}], "energy_above_that_mixture_meV_per_atom": 13}, "notes_on_the_results": {"notes": ["The crystal lies 20 meV per atom above another structure of this formula, one built by analogy with a form of YZnGe, in space group P6_3/mmc. That structure has a formation energy of −0.625 eV per atom and 17.7 Å³ per atom, and is listed with 12 atoms in its primitive cell. On its own mesh of k-points, that structure's gap is zero in r²SCAN."]}, "run_times": {"relaxation_and_ground_state": ["The learned potential PET-MAD, first guess at the structure, which DFT may not use (12 atoms): 13 s on 4 vCPUs (AMD EPYC).", "r²SCAN single point, 9 runs (12 atoms): from 10 s (168 k-points, light settings) to 51 s (168 k-points, spin-polarised, light settings) on 4 vCPUs, summing to 4.3 min.", "r²SCAN single point, 4 runs (spin-polarised): from 14 s (24 atoms, 96 k-points, light settings) to 24 s (12 atoms, 420 k-points) on 16 vCPUs, summing to 73 s.", "r²SCAN relaxation, 4 runs (12 atoms): from 10 s (200 k-points, 6 steps) to 43 s (420 k-points, spin-polarised, 4 steps) on 16 vCPUs (AMD EPYC), summing to 1.7 min.", "r²SCAN single point with band energies (12 atoms, 224 k-points, bands at 210 k-points): 15 s on 16 vCPUs (Intel Xeon).", "Together these used 69 vCPU-minutes."]}}